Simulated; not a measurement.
{"formula": "Na3Y2PuSe6", "space_group": "C2/m", "property": "effective masses", "method": {"name": "r²SCAN+rVV10 without spin–orbit coupling or phonons, as the bare bands' conductivity masses, averaged over each edge's carriers at 300 K", "program": "The DFT code and BoltzTraP2 26.3.1"}, "notes": ["A carrier's mass is the harmonic mean over directions.", "The distance to the next band is the least at one k-point, among the states within 0.1 eV of the edge.", "The masses are averaged over magnetic domains.", "The moments are held in their order, which a real crystal may have lost at 300 K. Another order, even of nearly the same energy, can halve or double a heavy mass.", "Values are capped at 50 mₑ. A heavier mass is only rough, and the interpolation's noise can make it far too light.", "In reality an actinide's 5f bands are much changed by spin–orbit coupling and by correlation, which are left out, so the figures for any edge that is made of them are only a rough guide.", "The remaining notes are on the crystal's structure and ground state.", "A partly filled 5f shell has several states in r²SCAN, and a calculation can end in one that is up to 0.1 eV per atom above the lowest, with another gap and another ranking of the magnetic orders.", "r²SCAN puts the filled 5f levels of plutonium too high and the empty ones too low, so the real gap may be much wider than r²SCAN's.", "With spin–orbit coupling a gap in r²SCAN+rVV10 is usually too narrow, so it needn't be nearer the real one than the gap without.", "r²SCAN+rVV10 can choose the wrong magnetic order, or give one to a crystal that really has none."], "caution": "Some of these results are doubtful; see the notes after them.", "structure": {"cell": {"a": 7.186, "b": 12.472, "c": 7.257, "beta": 109.33}, "sites": [["Na", "2a", 0, 0, 0], ["Na", "4g", 0, 0.3344, 0], ["Y", "4h", 0, 0.1668, 0.5], ["Pu", "2d", 0, 0.5, 0.5], ["Se", "4i", 0.2396, 0, 0.7344], ["Se", "8j", 0.2475, 0.3306, 0.7344]], "relaxed_in": "r²SCAN+rVV10", "starting_structure": "a calculated one from the Alexandria database"}, "values": {"electron_mass_mₑ": 16, "electron_masses_by_direction_mₑ": {"along a": 8.1, "along b": 19, "normal to the ab plane": "over 50"}, "electron_density_of_states_mass_mₑ": 14, "effective_density_of_conduction_states_at_300_K_per_cm3": 1.3e+21, "distance_to_the_next_conduction_band_of_its_spin_eV": 0.03, "hole_mass_mₑ": "over 50", "hole_masses_by_direction_mₑ": {"along b": "over 50", "at 3° from a": "over 50", "at 3° from the normal to the ab plane": "over 50"}, "hole_density_of_states_mass_mₑ": 20, "effective_density_of_valence_states_at_300_K_per_cm3": 2.2e+21, "distance_to_the_next_valence_band_of_its_spin_eV": 0.11}, "ground_state": {"method": "r²SCAN+rVV10", "program": "dft", "energy_above_hull_meV_per_atom": 1, "magnetic_order": "antiferromagnetic", "kind_of_order_is_decided_in_this_method": false}, "notes_on_the_results": {"notes": ["Electrons: 8.06 mₑ along a, 19.2 along b and 110 normal to the ab plane, with a harmonic mean of 16.2. Their density-of-states mass, with all bands and valleys, is 13.9 mₑ. At the edge's own wavevector, the next band of its spin lies 0.11 eV higher. Among the states within 0.1 eV of the edge, that vertical distance falls to about 0.03 eV.", "Holes: 110 mₑ along b, 320 at 3° from a and 1500 at 3° from the normal to the ab plane, with a harmonic mean of 240. Their density-of-states mass, with all bands and valleys, is 19.9 mₑ. At the edge's own wavevector, the next band of its spin lies 0.23 eV lower. Among the states within 0.1 eV of the edge, that vertical distance falls to about 0.11 eV.", "HSE06 puts a band edge in another valley, so the masses may differ from these.", "The gap of these bands, 0.99 eV, is well under HSE06's, 2.45, so their edges may be other states than the real ones, or have other shapes.", "The magnetic cell is twice as large as the crystal's primitive cell. That folds the bands, so the next band can be the same one, brought from another wavevector.", "The remaining notes are on the crystal's structure and ground state.", "The ground state's moments on plutonium are the spins alone, without the orbital moments that spin–orbit coupling brings. The real moments on plutonium, and their order, may be quite different, or they may vanish.", "The ground state's band edges weren't searched for again with spin–orbit coupling, so its gap with that may be too wide."], "on_the_method": {"known_error": "We have no test on magnets or on bands as narrow as its electrons' and holes', whose masses depend strongly on the functional, and whose real carriers often hop as small polarons."}}, "run_times": {"this_property": ["r²SCAN+rVV10 single point with band energies, 5 runs (24 atoms, 90 k-points, spin-polarised): from 22 min (bands at 56 k-points) to 25 min (bands at 2 k-points) on 16 vCPUs (Intel Xeon), summing to 2.0 h.", "BoltzTraP2, band interpolation and Boltzmann transport (24 atoms, 14 bands, 309 irreducible k-points): 3 s on 4 vCPUs (Intel Xeon).", "Together these used 31 vCPU-hours."]}}